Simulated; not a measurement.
{"formula": "RbGdO2", "space_group": "R-3m", "property": "magnetic ordering temperature, exchange couplings and magnons", "method": {"name": "r²SCAN fit to collinear orders' energies, with a classical Monte Carlo", "program": "The DFT code and UppASD 6.0.2", "known_error": "Our tests had too few crystals with such spins to give its error."}, "notes": ["These values belong to the calculated collinear order, which may well not be the real one, and another order would have others.", "The couplings are from the energies of collinear orders, with the relaxed crystal held. 14 runs were made, in cells of up to 16 atoms. The k-meshes have 36 to 100 points.", "The model leaves out anisotropy, which can hold a collinear order against a small gain.", "The Curie–Weiss temperature is much rougher than an ordering temperature, and can have the wrong sign where couplings compete.", "A coupling's neighbours are the number of such pairs that an atom of its first site has, on average.", "With the same couplings, quantum spins S would have mean-field and Curie–Weiss temperatures (S + 1)/S times as large as these classical ones.", "The model leaves out the spins' dipolar energy, which matters where they order at a few kelvin.", "The remaining notes are on the crystal's structure and ground state.", "The gap in r²SCAN is typically 20 to 30% too narrow, by our tests.", "r²SCAN can choose the wrong magnetic order, or give one to a crystal that really has none."], "caution": "Some of these results are doubtful; see the notes after them.", "structure": {"cell": {"a": 3.542, "c": 19.568}, "sites": [["Rb", "3a", 0, 0, 0], ["Gd", "3b", 0, 0, 0.5], ["O", "6c", 0, 0, 0.2261]], "relaxed_in": "r²SCAN", "starting_structure": "a measured one from the Crystallography Open Database"}, "values": {"neel_temperature_K": null, "mean_field_temperature_K": null, "curie_weiss_temperature_K": -24, "model_keeps_the_order": false, "magnon_bandwidth_meV": null, "mean_spins_with_what_they_induce_μB": {"Gd": 7.0}, "chief_couplings": [{"pair": "Gd–Gd", "distance_Å": 3.54, "neighbours": 6, "spins": "67% opposed", "J_meV": -1.04}, {"pair": "Gd–Gd", "distance_Å": 6.13, "neighbours": 6, "spins": "67% opposed", "J_meV": -0.01}, {"pair": "Gd–Gd", "distance_Å": 7.08, "neighbours": 6, "spins": "parallel", "J_meV": 0.0}]}, "ground_state": {"method": "r²SCAN", "program": "dft", "energy_above_hull_meV_per_atom": 0, "magnetic_order": "antiferromagnetic"}, "notes_on_the_results": {"notes": ["They are fitted to E = −Σ J e·e over pairs of unit vectors, so a positive J favours parallel spins. There are 4 couplings, out to 7.1 Å, which take in those of longer bonds. Of the couplings, 1 is too small to tell from none, and taken as none. The fit misses the energies by 0.00 meV per spin, where those energies span 4.2 meV per spin.", "All of one atom's couplings add up to: Gd +2.12 meV. In such a sum each counts as positive where it favours this order. In the model, parallel spins lie 4.2 meV per spin above this order, with the structure held.", "Cooled in UppASD, the model ends in a spiral or canted state, 0.48 meV per spin below this order. That gain is 31.3% of the cooled state's energy. In that state the Gd–Gd pairs at 3.54 Å that are parallel in this order have a mean cosine of −0.50, and the Gd–Gd pairs at 3.54 Å that are opposed in this order have a mean cosine of −0.50.", "In a classical Monte Carlo (UppASD) the cooled state orders at 3.6 K, against 12 K in mean field. Since that state isn't the collinear order that was calculated, neither of its temperatures is given as a value. In one direction its order has next to no stiffness, since its layers or chains are hardly coupled or since couplings cancel, and a lone layer or chain of such spins never quite orders. So the Monte Carlo's figure is only an estimate: the temperature at which the order spreads across the finite sample that was simulated, or across one of its layers. Whether and where the real crystal orders would depend on its anisotropy and on quantum fluctuations, which are left out."]}, "run_times": {"this_property": ["r²SCAN single point, 14 runs (spin-polarised): from 6 s (8 atoms, 80 k-points) to 16 s (16 atoms, 48 k-points) on 4 vCPUs (AMD EPYC), summing to 2.4 min.", "UppASD, classical Heisenberg Monte Carlo temperature scan with the model's ground state (2 spins and 18 couplings per cell, supercells of some thousands of spins): 34 s on 16 vCPUs (Intel Xeon).", "Together these used 18 vCPU-minutes."]}}